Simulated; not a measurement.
{"series": "one dangling bond's passivants (at H183, a dangling bond on Si, backed by three C) in a stack of SiO₂ on the polar faces of 4H-SiC, by the passivant", "what_changes": "the passivant", "about": "These values are gathered from the members' own records, and the series may have further members that aren't given here. A pair of members is compared in the methods that have both. The methods disagree on it if two put it in opposite orders, each by more than any stated margin, and it's otherwise too close to tell if one is within that margin. Signs are counted likewise. A percentage is null where the mean size is within the margin. Agreement between methods doesn't show that they're right.", "quantities": [{"quantity": "the energy that passivation takes up, in eV, with atoms exchanged with their elements and the Fermi level at mid-gap in 4H-SiC", "methods_and_checks": ["Plane-wave PAW DFT, with waves that fade out about a cutoff of 510 eV and end at 561, the one k-point (¼, ¼, ¼) and 0.01 eV of Gaussian smearing. The meta-GGA r²SCAN and the screened hybrid HSE06 each relaxed all the atoms, at a fixed lattice. The learned potential PET-MAD proposed the forms. Each defect is in its lowest held charge, and a group such as OH is whole unless a note says otherwise. A layer's band edges are calculated apart, in the same functional on a k-mesh, and lined up by the potential at its inner atoms. They are the bulk material's, and lack a thin layer's confinement, though a monolayer's are those of the lone sheet. A crystal's have r²SCAN's shift from spin–orbit coupling, which nothing else has, and a glass's lie in the tails of its bands. Against 10 measured activation energies of H₂'s reaction with dangling bonds and of the H's loss, with zero-point terms, HSE06 was 0.35 eV off on average (16% of their size). That missed our marks, but beat predicting no change between like cases. The others' mean misses were: HISS 0.36 eV (17%), r²SCAN 0.39 eV (18%). At the Si and Ge of a channel, its barriers counted from H₂ in the gas were on average 0.33 eV too low (21%), and its energies to free an H atom 0.48 eV too high (18%). Some of the measured barriers count from H₂ dissolved in the oxide, which could move that first error by 0.1 eV (6%) either way. Those are all in Si, SiGe, SiC or SiO₂, and no other material's, passivant's or step's energy was checked. r²SCAN's anharmonic X–H stretches were on average 2.6% from 12 measured ones, some of them on free surfaces. That failed our check, as it did no better between like cases than predicting no change. Against 10 measured levels of dangling bonds at Si and SiC under SiO₂, HSE06 was 0.58 eV off on average (28% of the gap). That failed our check, as it did no better between like cases than predicting no change. On Si its +1/0 levels were on average 0.31 eV too low (28%), and its 0/−1 levels 0.13 eV too high (12%). On SiC those of a C adatom over a second-layer C, which may not be the measured centre, were 2.01 eV too high (62%). On the hollow site, which was tried afterwards, its +1/0 level was 0.43 eV too low (13%), and its 0/−1 level 0.92 eV too high (28%). Against 46 measured levels of main-group defects in bulk crystals, placed in the middle of such stacks' channels, HSE06 gave a value for 43, and was 0.13 eV off on average (7% of the gap). That missed our marks, but beat predicting no change between like cases. Against 24 measured levels of transition metals placed likewise, HSE06 was 0.18 eV off on average (13% of the gap). That passed our check. Against 9 measured levels in insulators, which are less surely assigned, HSE06 gave a value for 7, and was 0.54 eV off on average (8% of the insulator's calculated gap), mostly too low. That missed our marks, but beat predicting no change between like cases. Against 36 measured valence offsets at insulators, HSE06 was 0.73 eV off on average (36% of their size), mostly too low. That missed our marks, but beat predicting no change between like cases. HSE06's isotropic hyperfine couplings were a median of 22% from 9 measured ones. That missed our marks, but beat predicting no change between like cases. For SiO₂ on the polar faces of 4H-SiC, the HSE06 barrier for holes from 4H-SiC into amorphous SiO₂, at its (0001) face, is 0.64 eV (23%) under the median of 4 laboratories' measurements, which span 1.1 eV. For SiO₂ on the polar faces of 4H-SiC, the HSE06 barrier for electrons from the valence edge of 4H-SiC into amorphous SiO₂, at its (0001) face, is 0.72 eV (12%) under one laboratory's measurement."], "members": [{"member": "Al in place of the Si", "note": "At mid-gap HSE06 has the charge +1 when bare, and 0 with the passivant.", "HSE06": -0.87, "HISS": -0.94, "r²SCAN": -0.98}, {"member": "As in place of the Si", "note": "At mid-gap HSE06 has the charge +1 when bare, and 0 with the passivant.", "HSE06": 0.33, "HISS": 0.34, "r²SCAN": 0.26}, {"member": "B in place of the Si", "note": "At mid-gap HSE06 has the charge +1 when bare, and 0 with the passivant.", "HSE06": -0.42, "HISS": -0.28, "r²SCAN": -0.51}, {"member": "Br", "note": "At mid-gap HSE06 has the charge +1 when bare, and 0 with the passivant. The stack was built round an H atom at this site, so a larger passivant may have less room than one that was there as the insulator grew.", "HSE06": -0.46, "HISS": -0.59, "r²SCAN": -0.77}, {"member": "CH₃", "note": "At mid-gap HSE06 has the charge +1 when bare, and 0 with the passivant. The stack was built round an H atom at this site, so a larger passivant may have less room than one that was there as the insulator grew.", "HSE06": -0.31, "HISS": -0.51, "r²SCAN": -0.47}, {"member": "Cl", "note": "At mid-gap HSE06 has the charge +1 when bare, and 0 with the passivant. The stack was built round an H atom at this site, so a larger passivant may have less room than one that was there as the insulator grew.", "HSE06": -1.4, "HISS": -1.56, "r²SCAN": -1.71}, {"member": "F", "note": "At mid-gap HSE06 has the charge +1 when bare, and 0 with the passivant. The stack was built round an H atom at this site, so a larger passivant may have less room than one that was there as the insulator grew.", "HSE06": -4.93, "HISS": -5.22, "r²SCAN": -5.21}, {"member": "H", "note": "At mid-gap HSE06 has the charge +1 when bare, and 0 with the passivant.", "HSE06": -1.2, "HISS": -1.29, "r²SCAN": -1.31}, {"member": "N in place of the Si", "note": "At mid-gap HSE06 has the charge +1 when bare, and 0 with the passivant.", "HSE06": 3.11, "HISS": 3.42, "r²SCAN": 2.99}, {"member": "NH₂", "note": "At mid-gap HSE06 has the charge +1 when bare, and 0 with the passivant. The stack was built round an H atom at this site, so a larger passivant may have less room than one that was there as the insulator grew. In HSE06 the passivant isn't only a cap, as it also bonds to other atoms: in charge 0, Si220. Such a charge's energies aren't those of one bond.", "HSE06": -1.79, "HISS": -1.96, "r²SCAN": -2.01}, {"member": "O", "note": "At mid-gap HSE06 has the charge +1 when bare, and −1 with the passivant. The stack was built round an H atom at this site, so a larger passivant may have less room than one that was there as the insulator grew. In HSE06 the passivant isn't only a cap, as it also bonds to other atoms: in charge +1, C153; in charge −1, Si220. Such a charge's energies aren't those of one bond. With the passivant: In HSE06's charge +1 every held start rebonded, so that the defect left the site at which it was made, or spread into the glass. A level to a charge that stayed includes that rearrangement, which needn't be undone when the carrier returns.", "HSE06": -2.67, "HISS": -2.71, "r²SCAN": -3.2}, {"member": "OH", "note": "At mid-gap HSE06 has the charge +1 when bare, and 0 with the passivant. The stack was built round an H atom at this site, so a larger passivant may have less room than one that was there as the insulator grew.", "HSE06": -4.14, "HISS": -4.44, "r²SCAN": -4.36}, {"member": "P in place of the Si", "note": "At mid-gap HSE06 has the charge +1 when bare, and 0 with the passivant.", "HSE06": -0.07, "HISS": -0.02, "r²SCAN": -0.13}, {"member": "S", "note": "At mid-gap HSE06 has the charge +1 when bare, and −1 with the passivant. The stack was built round an H atom at this site, so a larger passivant may have less room than one that was there as the insulator grew. In HSE06 the passivant isn't only a cap, as it also bonds to other atoms: in charge +1, O264; in charge 0, Si178 and Si211; in charge −1, Si211. Such a charge's energies aren't those of one bond. With the passivant: In HSE06's charge 0 the defect's rebonding has left C181 short of a bond, about 4 Å away and 0.6 Å into the amorphous SiO₂ from interface 1, the Si face, (0001), of 4H-SiC under SiO₂. In charge 0 an unpaired electron is centred there. A carrier on such an atom counts as staying at the defect, but the place given and the model of the images don't follow it there. ", "HSE06": 0.24, "HISS": 0.33, "r²SCAN": -0.12}, {"member": "SH", "note": "At mid-gap HSE06 has the charge +1 when bare, and 0 with the passivant. The stack was built round an H atom at this site, so a larger passivant may have less room than one that was there as the insulator grew. In HSE06 the passivant isn't only a cap, as it also bonds to other atoms: in charge +2, O264; in charge 0, Si211. Such a charge's energies aren't those of one bond.", "HSE06": -0.21, "HISS": -0.32, "r²SCAN": -0.37}, {"member": "Sb in place of the Si", "note": "At mid-gap HSE06 has the charge +1 when bare, and 0 with the passivant.", "HSE06": 1.08, "HISS": 1.08, "r²SCAN": 0.97}], "agreement": {"margin": 0.05, "all methods": {"on_each_member's_sign": {"agree": 14, "disagree": 1, "too_close_to_tell": 1}, "on_each_pair's_order": {"agree": 115, "disagree": 1, "too_close_to_tell": 4}}, "HISS against HSE06": {"on_each_member's_sign": {"agree": 15, "disagree": 0, "too_close_to_tell": 1}, "on_each_pair's_order": {"agree": 116, "disagree": 1, "too_close_to_tell": 3}, "mean_difference": -0.06, "mean_absolute_difference_as_percent_of_the_mean_size": 9.3, "mean_absolute_difference_in_changes_between_members_as_percent_of_their_mean_size": 8.6}, "r²SCAN against HSE06": {"on_each_member's_sign": {"agree": 15, "disagree": 1}, "on_each_pair's_order": {"agree": 117, "disagree": 0, "too_close_to_tell": 3}, "mean_difference": -0.201, "mean_absolute_difference_as_percent_of_the_mean_size": 13.9, "mean_absolute_difference_in_changes_between_members_as_percent_of_their_mean_size": 6.7}}}, {"quantity": "the level 0/−1 with the passivant, in eV over the valence edge of 4H-SiC", "methods_and_checks": ["Plane-wave PAW DFT, with waves that fade out about a cutoff of 510 eV and end at 561, the one k-point (¼, ¼, ¼) and 0.01 eV of Gaussian smearing. The meta-GGA r²SCAN and the screened hybrid HSE06 each relaxed all the atoms, at a fixed lattice. The learned potential PET-MAD proposed the forms. Each defect is in its lowest held charge, and a group such as OH is whole unless a note says otherwise. A layer's band edges are calculated apart, in the same functional on a k-mesh, and lined up by the potential at its inner atoms. They are the bulk material's, and lack a thin layer's confinement, though a monolayer's are those of the lone sheet. A crystal's have r²SCAN's shift from spin–orbit coupling, which nothing else has, and a glass's lie in the tails of its bands. Against 10 measured activation energies of H₂'s reaction with dangling bonds and of the H's loss, with zero-point terms, HSE06 was 0.35 eV off on average (16% of their size). That missed our marks, but beat predicting no change between like cases. The others' mean misses were: HISS 0.36 eV (17%), r²SCAN 0.39 eV (18%). At the Si and Ge of a channel, its barriers counted from H₂ in the gas were on average 0.33 eV too low (21%), and its energies to free an H atom 0.48 eV too high (18%). Some of the measured barriers count from H₂ dissolved in the oxide, which could move that first error by 0.1 eV (6%) either way. Those are all in Si, SiGe, SiC or SiO₂, and no other material's, passivant's or step's energy was checked. r²SCAN's anharmonic X–H stretches were on average 2.6% from 12 measured ones, some of them on free surfaces. That failed our check, as it did no better between like cases than predicting no change. Against 10 measured levels of dangling bonds at Si and SiC under SiO₂, HSE06 was 0.58 eV off on average (28% of the gap). That failed our check, as it did no better between like cases than predicting no change. On Si its +1/0 levels were on average 0.31 eV too low (28%), and its 0/−1 levels 0.13 eV too high (12%). On SiC those of a C adatom over a second-layer C, which may not be the measured centre, were 2.01 eV too high (62%). On the hollow site, which was tried afterwards, its +1/0 level was 0.43 eV too low (13%), and its 0/−1 level 0.92 eV too high (28%). Against 46 measured levels of main-group defects in bulk crystals, placed in the middle of such stacks' channels, HSE06 gave a value for 43, and was 0.13 eV off on average (7% of the gap). That missed our marks, but beat predicting no change between like cases. Against 24 measured levels of transition metals placed likewise, HSE06 was 0.18 eV off on average (13% of the gap). That passed our check. Against 9 measured levels in insulators, which are less surely assigned, HSE06 gave a value for 7, and was 0.54 eV off on average (8% of the insulator's calculated gap), mostly too low. That missed our marks, but beat predicting no change between like cases. Against 36 measured valence offsets at insulators, HSE06 was 0.73 eV off on average (36% of their size), mostly too low. That missed our marks, but beat predicting no change between like cases. HSE06's isotropic hyperfine couplings were a median of 22% from 9 measured ones. That missed our marks, but beat predicting no change between like cases. For SiO₂ on the polar faces of 4H-SiC, the HSE06 barrier for holes from 4H-SiC into amorphous SiO₂, at its (0001) face, is 0.64 eV (23%) under the median of 4 laboratories' measurements, which span 1.1 eV. For SiO₂ on the polar faces of 4H-SiC, the HSE06 barrier for electrons from the valence edge of 4H-SiC into amorphous SiO₂, at its (0001) face, is 0.72 eV (12%) under one laboratory's measurement."], "members": [{"member": "Al in place of the Si", "HSE06": 3.62, "HISS": 4.05, "TASK": 3.5, "r²SCAN": 3.11}, {"member": "B in place of the Si", "HSE06": 3.23, "HISS": 3.69, "TASK": 3.05, "r²SCAN": 2.77}, {"member": "N in place of the Si", "HSE06": 3.25, "HISS": 3.58, "TASK": 2.72, "r²SCAN": 2.64}, {"member": "O", "note": "In HSE06 these two charges are never the lowest together. The stack was built round an H atom at this site, so a larger passivant may have less room than one that was there as the insulator grew. In HSE06 the passivant isn't only a cap, as it also bonds to other atoms: in charge +1, C153; in charge −1, Si220. Such a charge's energies aren't those of one bond. With the passivant: In HSE06's charge +1 every held start rebonded, so that the defect left the site at which it was made, or spread into the glass. A level to a charge that stayed includes that rearrangement, which needn't be undone when the carrier returns.", "HSE06": 0.38, "HISS": 0.76, "TASK": -0.2, "r²SCAN": -0.02}, {"member": "S", "note": "The stack was built round an H atom at this site, so a larger passivant may have less room than one that was there as the insulator grew. In HSE06 the passivant isn't only a cap, as it also bonds to other atoms: in charge +1, O264; in charge 0, Si178 and Si211; in charge −1, Si211. Such a charge's energies aren't those of one bond. With the passivant: In HSE06's charge 0 the defect's rebonding has left C181 short of a bond, about 4 Å away and 0.6 Å into the amorphous SiO₂ from interface 1, the Si face, (0001), of 4H-SiC under SiO₂. In charge 0 an unpaired electron is centred there. A carrier on such an atom counts as staying at the defect, but the place given and the model of the images don't follow it there. ", "HSE06": 1.32, "HISS": 1.81, "TASK": 0.9, "r²SCAN": 1.01}], "agreement": {"margin": 0.05, "HISS against HSE06": {"on_each_member's_sign": {"agree": 5, "disagree": 0}, "on_each_pair's_order": {"agree": 9, "disagree": 0, "too_close_to_tell": 1}, "mean_difference": 0.418, "mean_absolute_difference_as_percent_of_the_mean_size": 17.7, "mean_absolute_difference_in_changes_between_members_as_percent_of_their_mean_size": 4.8}, "TASK against HSE06": {"on_each_member's_sign": {"agree": 4, "disagree": 1}, "on_each_pair's_order": {"agree": 9, "disagree": 0, "too_close_to_tell": 1}, "mean_difference": -0.366, "mean_absolute_difference_as_percent_of_the_mean_size": 15.5, "mean_absolute_difference_in_changes_between_members_as_percent_of_their_mean_size": 15.1}, "r²SCAN against HSE06": {"on_each_member's_sign": {"agree": 4, "disagree": 0, "too_close_to_tell": 1}, "on_each_pair's_order": {"agree": 9, "disagree": 0, "too_close_to_tell": 1}, "mean_difference": -0.458, "mean_absolute_difference_as_percent_of_the_mean_size": 19.4, "mean_absolute_difference_in_changes_between_members_as_percent_of_their_mean_size": 8.4}}}, {"quantity": "the level +2/+1 with the passivant, in eV over the valence edge of 4H-SiC", "methods_and_checks": ["Plane-wave PAW DFT, with waves that fade out about a cutoff of 510 eV and end at 561, the one k-point (¼, ¼, ¼) and 0.01 eV of Gaussian smearing. The meta-GGA r²SCAN and the screened hybrid HSE06 each relaxed all the atoms, at a fixed lattice. The learned potential PET-MAD proposed the forms. Each defect is in its lowest held charge, and a group such as OH is whole unless a note says otherwise. A layer's band edges are calculated apart, in the same functional on a k-mesh, and lined up by the potential at its inner atoms. They are the bulk material's, and lack a thin layer's confinement, though a monolayer's are those of the lone sheet. A crystal's have r²SCAN's shift from spin–orbit coupling, which nothing else has, and a glass's lie in the tails of its bands. Against 10 measured activation energies of H₂'s reaction with dangling bonds and of the H's loss, with zero-point terms, HSE06 was 0.35 eV off on average (16% of their size). That missed our marks, but beat predicting no change between like cases. The others' mean misses were: HISS 0.36 eV (17%), r²SCAN 0.39 eV (18%). At the Si and Ge of a channel, its barriers counted from H₂ in the gas were on average 0.33 eV too low (21%), and its energies to free an H atom 0.48 eV too high (18%). Some of the measured barriers count from H₂ dissolved in the oxide, which could move that first error by 0.1 eV (6%) either way. Those are all in Si, SiGe, SiC or SiO₂, and no other material's, passivant's or step's energy was checked. r²SCAN's anharmonic X–H stretches were on average 2.6% from 12 measured ones, some of them on free surfaces. That failed our check, as it did no better between like cases than predicting no change. Against 10 measured levels of dangling bonds at Si and SiC under SiO₂, HSE06 was 0.58 eV off on average (28% of the gap). That failed our check, as it did no better between like cases than predicting no change. On Si its +1/0 levels were on average 0.31 eV too low (28%), and its 0/−1 levels 0.13 eV too high (12%). On SiC those of a C adatom over a second-layer C, which may not be the measured centre, were 2.01 eV too high (62%). On the hollow site, which was tried afterwards, its +1/0 level was 0.43 eV too low (13%), and its 0/−1 level 0.92 eV too high (28%). Against 46 measured levels of main-group defects in bulk crystals, placed in the middle of such stacks' channels, HSE06 gave a value for 43, and was 0.13 eV off on average (7% of the gap). That missed our marks, but beat predicting no change between like cases. Against 24 measured levels of transition metals placed likewise, HSE06 was 0.18 eV off on average (13% of the gap). That passed our check. Against 9 measured levels in insulators, which are less surely assigned, HSE06 gave a value for 7, and was 0.54 eV off on average (8% of the insulator's calculated gap), mostly too low. That missed our marks, but beat predicting no change between like cases. Against 36 measured valence offsets at insulators, HSE06 was 0.73 eV off on average (36% of their size), mostly too low. That missed our marks, but beat predicting no change between like cases. HSE06's isotropic hyperfine couplings were a median of 22% from 9 measured ones. That missed our marks, but beat predicting no change between like cases. For SiO₂ on the polar faces of 4H-SiC, the HSE06 barrier for holes from 4H-SiC into amorphous SiO₂, at its (0001) face, is 0.64 eV (23%) under the median of 4 laboratories' measurements, which span 1.1 eV. For SiO₂ on the polar faces of 4H-SiC, the HSE06 barrier for electrons from the valence edge of 4H-SiC into amorphous SiO₂, at its (0001) face, is 0.72 eV (12%) under one laboratory's measurement."], "members": [{"member": "As in place of the Si", "HSE06": -0.38, "HISS": -0.26, "TASK": -0.6}, {"member": "N in place of the Si", "HSE06": -0.3, "HISS": -0.32, "TASK": -0.47, "r²SCAN": -0.35}, {"member": "P in place of the Si", "HSE06": -0.06, "HISS": 0.06, "TASK": -0.25, "r²SCAN": -0.37}, {"member": "SH", "note": "The stack was built round an H atom at this site, so a larger passivant may have less room than one that was there as the insulator grew. In HSE06 the passivant isn't only a cap, as it also bonds to other atoms: in charge +2, O264; in charge 0, Si211. Such a charge's energies aren't those of one bond.", "HSE06": -0.28, "HISS": -0.13, "TASK": -0.86}, {"member": "Sb in place of the Si", "HSE06": -0.41, "HISS": -0.29, "TASK": -0.71}], "agreement": {"margin": 0.05, "HISS against HSE06": {"on_each_member's_sign": {"agree": 4, "disagree": 1}, "on_each_pair's_order": {"agree": 6, "disagree": 1, "too_close_to_tell": 3}, "mean_difference": 0.098, "mean_absolute_difference_as_percent_of_the_mean_size": 37.1, "mean_absolute_difference_in_changes_between_members_as_percent_of_their_mean_size": 42.5}, "TASK against HSE06": {"on_each_member's_sign": {"agree": 5, "disagree": 0}, "on_each_pair's_order": {"agree": 6, "disagree": 2, "too_close_to_tell": 2}, "mean_difference": -0.292, "mean_absolute_difference_as_percent_of_the_mean_size": 102.1, "mean_absolute_difference_in_changes_between_members_as_percent_of_their_mean_size": 116.3}, "r²SCAN against HSE06": {"on_each_member's_sign": {"agree": 2, "disagree": 0}, "on_each_pair's_order": {"agree": 0, "disagree": 0, "too_close_to_tell": 1}, "mean_difference": -0.18, "mean_absolute_difference_as_percent_of_the_mean_size": 100.0, "mean_absolute_difference_in_changes_between_members_as_percent_of_their_mean_size": 108.3}}}, {"quantity": "the level +1/0 with the passivant, in eV over the valence edge of 4H-SiC", "methods_and_checks": ["Plane-wave PAW DFT, with waves that fade out about a cutoff of 510 eV and end at 561, the one k-point (¼, ¼, ¼) and 0.01 eV of Gaussian smearing. The meta-GGA r²SCAN and the screened hybrid HSE06 each relaxed all the atoms, at a fixed lattice. The learned potential PET-MAD proposed the forms. Each defect is in its lowest held charge, and a group such as OH is whole unless a note says otherwise. A layer's band edges are calculated apart, in the same functional on a k-mesh, and lined up by the potential at its inner atoms. They are the bulk material's, and lack a thin layer's confinement, though a monolayer's are those of the lone sheet. A crystal's have r²SCAN's shift from spin–orbit coupling, which nothing else has, and a glass's lie in the tails of its bands. Against 10 measured activation energies of H₂'s reaction with dangling bonds and of the H's loss, with zero-point terms, HSE06 was 0.35 eV off on average (16% of their size). That missed our marks, but beat predicting no change between like cases. The others' mean misses were: HISS 0.36 eV (17%), r²SCAN 0.39 eV (18%). At the Si and Ge of a channel, its barriers counted from H₂ in the gas were on average 0.33 eV too low (21%), and its energies to free an H atom 0.48 eV too high (18%). Some of the measured barriers count from H₂ dissolved in the oxide, which could move that first error by 0.1 eV (6%) either way. Those are all in Si, SiGe, SiC or SiO₂, and no other material's, passivant's or step's energy was checked. r²SCAN's anharmonic X–H stretches were on average 2.6% from 12 measured ones, some of them on free surfaces. That failed our check, as it did no better between like cases than predicting no change. Against 10 measured levels of dangling bonds at Si and SiC under SiO₂, HSE06 was 0.58 eV off on average (28% of the gap). That failed our check, as it did no better between like cases than predicting no change. On Si its +1/0 levels were on average 0.31 eV too low (28%), and its 0/−1 levels 0.13 eV too high (12%). On SiC those of a C adatom over a second-layer C, which may not be the measured centre, were 2.01 eV too high (62%). On the hollow site, which was tried afterwards, its +1/0 level was 0.43 eV too low (13%), and its 0/−1 level 0.92 eV too high (28%). Against 46 measured levels of main-group defects in bulk crystals, placed in the middle of such stacks' channels, HSE06 gave a value for 43, and was 0.13 eV off on average (7% of the gap). That missed our marks, but beat predicting no change between like cases. Against 24 measured levels of transition metals placed likewise, HSE06 was 0.18 eV off on average (13% of the gap). That passed our check. Against 9 measured levels in insulators, which are less surely assigned, HSE06 gave a value for 7, and was 0.54 eV off on average (8% of the insulator's calculated gap), mostly too low. That missed our marks, but beat predicting no change between like cases. Against 36 measured valence offsets at insulators, HSE06 was 0.73 eV off on average (36% of their size), mostly too low. That missed our marks, but beat predicting no change between like cases. HSE06's isotropic hyperfine couplings were a median of 22% from 9 measured ones. That missed our marks, but beat predicting no change between like cases. For SiO₂ on the polar faces of 4H-SiC, the HSE06 barrier for holes from 4H-SiC into amorphous SiO₂, at its (0001) face, is 0.64 eV (23%) under the median of 4 laboratories' measurements, which span 1.1 eV. For SiO₂ on the polar faces of 4H-SiC, the HSE06 barrier for electrons from the valence edge of 4H-SiC into amorphous SiO₂, at its (0001) face, is 0.72 eV (12%) under one laboratory's measurement."], "members": [{"member": "As in place of the Si", "HSE06": 0.4, "HISS": 0.69, "TASK": 0.04, "r²SCAN": 0.03}, {"member": "N in place of the Si", "HSE06": 0.84, "HISS": 1.09, "TASK": 0.54, "r²SCAN": 0.52}, {"member": "O", "note": "In HSE06 these two charges are never the lowest together. The stack was built round an H atom at this site, so a larger passivant may have less room than one that was there as the insulator grew. In HSE06 the passivant isn't only a cap, as it also bonds to other atoms: in charge +1, C153; in charge −1, Si220. Such a charge's energies aren't those of one bond. With the passivant: In HSE06's charge +1 every held start rebonded, so that the defect left the site at which it was made, or spread into the glass. A level to a charge that stayed includes that rearrangement, which needn't be undone when the carrier returns.", "HSE06": 0.77, "HISS": 1.06, "TASK": 0.08, "r²SCAN": 0.18}, {"member": "P in place of the Si", "HSE06": 0.85, "HISS": 1.17, "TASK": 0.61, "r²SCAN": 0.51}, {"member": "S", "note": "The stack was built round an H atom at this site, so a larger passivant may have less room than one that was there as the insulator grew. In HSE06 the passivant isn't only a cap, as it also bonds to other atoms: in charge +1, O264; in charge 0, Si178 and Si211; in charge −1, Si211. Such a charge's energies aren't those of one bond. With the passivant: In HSE06's charge 0 the defect's rebonding has left C181 short of a bond, about 4 Å away and 0.6 Å into the amorphous SiO₂ from interface 1, the Si face, (0001), of 4H-SiC under SiO₂. In charge 0 an unpaired electron is centred there. A carrier on such an atom counts as staying at the defect, but the place given and the model of the images don't follow it there. ", "HSE06": 0.87, "HISS": 1.09, "TASK": 0.3, "r²SCAN": 0.29}, {"member": "SH", "note": "The stack was built round an H atom at this site, so a larger passivant may have less room than one that was there as the insulator grew. In HSE06 the passivant isn't only a cap, as it also bonds to other atoms: in charge +2, O264; in charge 0, Si211. Such a charge's energies aren't those of one bond.", "HSE06": 0.2, "HISS": 0.49, "TASK": -0.36, "r²SCAN": -0.11}, {"member": "Sb in place of the Si", "HSE06": 0.37, "HISS": 0.65, "TASK": 0.0, "r²SCAN": 0.02}], "agreement": {"margin": 0.05, "HISS against HSE06": {"on_each_member's_sign": {"agree": 7, "disagree": 0}, "on_each_pair's_order": {"agree": 15, "disagree": 0, "too_close_to_tell": 6}, "mean_difference": 0.277, "mean_absolute_difference_as_percent_of_the_mean_size": 45.1, "mean_absolute_difference_in_changes_between_members_as_percent_of_their_mean_size": 11.4}, "TASK against HSE06": {"on_each_member's_sign": {"agree": 4, "disagree": 1, "too_close_to_tell": 2}, "on_each_pair's_order": {"agree": 16, "disagree": 0, "too_close_to_tell": 5}, "mean_difference": -0.441, "mean_absolute_difference_as_percent_of_the_mean_size": 71.9, "mean_absolute_difference_in_changes_between_members_as_percent_of_their_mean_size": 61.3}, "r²SCAN against HSE06": {"on_each_member's_sign": {"agree": 4, "disagree": 1, "too_close_to_tell": 2}, "on_each_pair's_order": {"agree": 17, "disagree": 0, "too_close_to_tell": 4}, "mean_difference": -0.409, "mean_absolute_difference_as_percent_of_the_mean_size": 66.5, "mean_absolute_difference_in_changes_between_members_as_percent_of_their_mean_size": 40.8}}}, {"quantity": "the level −1/−2 with the passivant, in eV over the valence edge of 4H-SiC", "methods_and_checks": ["Plane-wave PAW DFT, with waves that fade out about a cutoff of 510 eV and end at 561, the one k-point (¼, ¼, ¼) and 0.01 eV of Gaussian smearing. The meta-GGA r²SCAN and the screened hybrid HSE06 each relaxed all the atoms, at a fixed lattice. The learned potential PET-MAD proposed the forms. Each defect is in its lowest held charge, and a group such as OH is whole unless a note says otherwise. A layer's band edges are calculated apart, in the same functional on a k-mesh, and lined up by the potential at its inner atoms. They are the bulk material's, and lack a thin layer's confinement, though a monolayer's are those of the lone sheet. A crystal's have r²SCAN's shift from spin–orbit coupling, which nothing else has, and a glass's lie in the tails of its bands. Against 10 measured activation energies of H₂'s reaction with dangling bonds and of the H's loss, with zero-point terms, HSE06 was 0.35 eV off on average (16% of their size). That missed our marks, but beat predicting no change between like cases. The others' mean misses were: HISS 0.36 eV (17%), r²SCAN 0.39 eV (18%). At the Si and Ge of a channel, its barriers counted from H₂ in the gas were on average 0.33 eV too low (21%), and its energies to free an H atom 0.48 eV too high (18%). Some of the measured barriers count from H₂ dissolved in the oxide, which could move that first error by 0.1 eV (6%) either way. Those are all in Si, SiGe, SiC or SiO₂, and no other material's, passivant's or step's energy was checked. r²SCAN's anharmonic X–H stretches were on average 2.6% from 12 measured ones, some of them on free surfaces. That failed our check, as it did no better between like cases than predicting no change. Against 10 measured levels of dangling bonds at Si and SiC under SiO₂, HSE06 was 0.58 eV off on average (28% of the gap). That failed our check, as it did no better between like cases than predicting no change. On Si its +1/0 levels were on average 0.31 eV too low (28%), and its 0/−1 levels 0.13 eV too high (12%). On SiC those of a C adatom over a second-layer C, which may not be the measured centre, were 2.01 eV too high (62%). On the hollow site, which was tried afterwards, its +1/0 level was 0.43 eV too low (13%), and its 0/−1 level 0.92 eV too high (28%). Against 46 measured levels of main-group defects in bulk crystals, placed in the middle of such stacks' channels, HSE06 gave a value for 43, and was 0.13 eV off on average (7% of the gap). That missed our marks, but beat predicting no change between like cases. Against 24 measured levels of transition metals placed likewise, HSE06 was 0.18 eV off on average (13% of the gap). That passed our check. Against 9 measured levels in insulators, which are less surely assigned, HSE06 gave a value for 7, and was 0.54 eV off on average (8% of the insulator's calculated gap), mostly too low. That missed our marks, but beat predicting no change between like cases. Against 36 measured valence offsets at insulators, HSE06 was 0.73 eV off on average (36% of their size), mostly too low. That missed our marks, but beat predicting no change between like cases. HSE06's isotropic hyperfine couplings were a median of 22% from 9 measured ones. That missed our marks, but beat predicting no change between like cases. For SiO₂ on the polar faces of 4H-SiC, the HSE06 barrier for holes from 4H-SiC into amorphous SiO₂, at its (0001) face, is 0.64 eV (23%) under the median of 4 laboratories' measurements, which span 1.1 eV. For SiO₂ on the polar faces of 4H-SiC, the HSE06 barrier for electrons from the valence edge of 4H-SiC into amorphous SiO₂, at its (0001) face, is 0.72 eV (12%) under one laboratory's measurement."], "members": [{"member": "B in place of the Si", "HSE06": 3.83, "HISS": 4.35, "TASK": 3.5, "r²SCAN": 3.39}, {"member": "N in place of the Si", "HSE06": 3.44, "HISS": 3.92, "TASK": 2.98, "r²SCAN": 3.03}], "agreement": {"margin": 0.05, "HISS against HSE06": {"on_each_member's_sign": {"agree": 2, "disagree": 0}, "on_each_pair's_order": {"agree": 1, "disagree": 0}, "mean_difference": 0.5, "mean_absolute_difference_as_percent_of_the_mean_size": 13.8, "mean_absolute_difference_in_changes_between_members_as_percent_of_their_mean_size": 10.3}, "TASK against HSE06": {"on_each_member's_sign": {"agree": 2, "disagree": 0}, "on_each_pair's_order": {"agree": 1, "disagree": 0}, "mean_difference": -0.395, "mean_absolute_difference_as_percent_of_the_mean_size": 10.9, "mean_absolute_difference_in_changes_between_members_as_percent_of_their_mean_size": 33.3}, "r²SCAN against HSE06": {"on_each_member's_sign": {"agree": 2, "disagree": 0}, "on_each_pair's_order": {"agree": 1, "disagree": 0}, "mean_difference": -0.425, "mean_absolute_difference_as_percent_of_the_mean_size": 11.7, "mean_absolute_difference_in_changes_between_members_as_percent_of_their_mean_size": 7.7}}}, {"quantity": "the binding energy against the free atoms or radicals, in eV, with the Fermi level at mid-gap in 4H-SiC", "methods_and_checks": ["Plane-wave PAW DFT, with waves that fade out about a cutoff of 510 eV and end at 561, the one k-point (¼, ¼, ¼) and 0.01 eV of Gaussian smearing. The meta-GGA r²SCAN and the screened hybrid HSE06 each relaxed all the atoms, at a fixed lattice. The learned potential PET-MAD proposed the forms. Each defect is in its lowest held charge, and a group such as OH is whole unless a note says otherwise. A layer's band edges are calculated apart, in the same functional on a k-mesh, and lined up by the potential at its inner atoms. They are the bulk material's, and lack a thin layer's confinement, though a monolayer's are those of the lone sheet. A crystal's have r²SCAN's shift from spin–orbit coupling, which nothing else has, and a glass's lie in the tails of its bands. Against 10 measured activation energies of H₂'s reaction with dangling bonds and of the H's loss, with zero-point terms, HSE06 was 0.35 eV off on average (16% of their size). That missed our marks, but beat predicting no change between like cases. The others' mean misses were: HISS 0.36 eV (17%), r²SCAN 0.39 eV (18%). At the Si and Ge of a channel, its barriers counted from H₂ in the gas were on average 0.33 eV too low (21%), and its energies to free an H atom 0.48 eV too high (18%). Some of the measured barriers count from H₂ dissolved in the oxide, which could move that first error by 0.1 eV (6%) either way. Those are all in Si, SiGe, SiC or SiO₂, and no other material's, passivant's or step's energy was checked. r²SCAN's anharmonic X–H stretches were on average 2.6% from 12 measured ones, some of them on free surfaces. That failed our check, as it did no better between like cases than predicting no change. Against 10 measured levels of dangling bonds at Si and SiC under SiO₂, HSE06 was 0.58 eV off on average (28% of the gap). That failed our check, as it did no better between like cases than predicting no change. On Si its +1/0 levels were on average 0.31 eV too low (28%), and its 0/−1 levels 0.13 eV too high (12%). On SiC those of a C adatom over a second-layer C, which may not be the measured centre, were 2.01 eV too high (62%). On the hollow site, which was tried afterwards, its +1/0 level was 0.43 eV too low (13%), and its 0/−1 level 0.92 eV too high (28%). Against 46 measured levels of main-group defects in bulk crystals, placed in the middle of such stacks' channels, HSE06 gave a value for 43, and was 0.13 eV off on average (7% of the gap). That missed our marks, but beat predicting no change between like cases. Against 24 measured levels of transition metals placed likewise, HSE06 was 0.18 eV off on average (13% of the gap). That passed our check. Against 9 measured levels in insulators, which are less surely assigned, HSE06 gave a value for 7, and was 0.54 eV off on average (8% of the insulator's calculated gap), mostly too low. That missed our marks, but beat predicting no change between like cases. Against 36 measured valence offsets at insulators, HSE06 was 0.73 eV off on average (36% of their size), mostly too low. That missed our marks, but beat predicting no change between like cases. HSE06's isotropic hyperfine couplings were a median of 22% from 9 measured ones. That missed our marks, but beat predicting no change between like cases. For SiO₂ on the polar faces of 4H-SiC, the HSE06 barrier for holes from 4H-SiC into amorphous SiO₂, at its (0001) face, is 0.64 eV (23%) under the median of 4 laboratories' measurements, which span 1.1 eV. For SiO₂ on the polar faces of 4H-SiC, the HSE06 barrier for electrons from the valence edge of 4H-SiC into amorphous SiO₂, at its (0001) face, is 0.72 eV (12%) under one laboratory's measurement."], "members": [{"member": "Br", "note": "At mid-gap HSE06 has the charge +1 when bare, and 0 with the passivant. The stack was built round an H atom at this site, so a larger passivant may have less room than one that was there as the insulator grew.", "HSE06": 1.6, "HISS": 1.65, "r²SCAN": 1.91}, {"member": "CH₃", "note": "At mid-gap HSE06 has the charge +1 when bare, and 0 with the passivant. The stack was built round an H atom at this site, so a larger passivant may have less room than one that was there as the insulator grew.", "HSE06": 1.42, "HISS": 1.5, "r²SCAN": 1.58}, {"member": "Cl", "note": "At mid-gap HSE06 has the charge +1 when bare, and 0 with the passivant. The stack was built round an H atom at this site, so a larger passivant may have less room than one that was there as the insulator grew.", "HSE06": 2.7, "HISS": 2.77, "r²SCAN": 3.0}, {"member": "F", "note": "At mid-gap HSE06 has the charge +1 when bare, and 0 with the passivant. The stack was built round an H atom at this site, so a larger passivant may have less room than one that was there as the insulator grew.", "HSE06": 5.71, "HISS": 5.86, "r²SCAN": 6.07}, {"member": "H", "note": "At mid-gap HSE06 has the charge +1 when bare, and 0 with the passivant.", "HSE06": 3.46, "HISS": 3.55, "r²SCAN": 3.64}, {"member": "NH₂", "note": "At mid-gap HSE06 has the charge +1 when bare, and 0 with the passivant. The stack was built round an H atom at this site, so a larger passivant may have less room than one that was there as the insulator grew. In HSE06 the passivant isn't only a cap, as it also bonds to other atoms: in charge 0, Si220. Such a charge's energies aren't those of one bond.", "HSE06": 3.27, "HISS": 3.31, "r²SCAN": 3.49}, {"member": "O", "note": "At mid-gap HSE06 has the charge +1 when bare, and −1 with the passivant. The stack was built round an H atom at this site, so a larger passivant may have less room than one that was there as the insulator grew. In HSE06 the passivant isn't only a cap, as it also bonds to other atoms: in charge +1, C153; in charge −1, Si220. Such a charge's energies aren't those of one bond. With the passivant: In HSE06's charge +1 every held start rebonded, so that the defect left the site at which it was made, or spread into the glass. A level to a charge that stayed includes that rearrangement, which needn't be undone when the carrier returns.", "HSE06": 5.38, "HISS": 5.25, "r²SCAN": 6.03}, {"member": "OH", "note": "At mid-gap HSE06 has the charge +1 when bare, and 0 with the passivant. The stack was built round an H atom at this site, so a larger passivant may have less room than one that was there as the insulator grew.", "HSE06": 4.53, "HISS": 4.67, "r²SCAN": 4.81}, {"member": "S", "note": "At mid-gap HSE06 has the charge +1 when bare, and −1 with the passivant. The stack was built round an H atom at this site, so a larger passivant may have less room than one that was there as the insulator grew. In HSE06 the passivant isn't only a cap, as it also bonds to other atoms: in charge +1, O264; in charge 0, Si178 and Si211; in charge −1, Si211. Such a charge's energies aren't those of one bond. With the passivant: In HSE06's charge 0 the defect's rebonding has left C181 short of a bond, about 4 Å away and 0.6 Å into the amorphous SiO₂ from interface 1, the Si face, (0001), of 4H-SiC under SiO₂. In charge 0 an unpaired electron is centred there. A carrier on such an atom counts as staying at the defect, but the place given and the model of the images don't follow it there. ", "HSE06": 2.61, "HISS": 2.36, "r²SCAN": 3.07}, {"member": "SH", "note": "At mid-gap HSE06 has the charge +1 when bare, and 0 with the passivant. The stack was built round an H atom at this site, so a larger passivant may have less room than one that was there as the insulator grew. In HSE06 the passivant isn't only a cap, as it also bonds to other atoms: in charge +2, O264; in charge 0, Si211. Such a charge's energies aren't those of one bond.", "HSE06": 1.56, "HISS": 1.56, "r²SCAN": 1.81}], "agreement": {"margin": 0.05, "all methods": {"on_each_member's_sign": {"agree": 10, "disagree": 0}, "on_each_pair's_order": {"agree": 42, "disagree": 1, "too_close_to_tell": 2}}, "HISS against HSE06": {"on_each_member's_sign": {"agree": 10, "disagree": 0}, "on_each_pair's_order": {"agree": 44, "disagree": 0, "too_close_to_tell": 1}, "mean_difference": 0.024, "mean_absolute_difference_as_percent_of_the_mean_size": 3.1, "mean_absolute_difference_in_changes_between_members_as_percent_of_their_mean_size": 7.3}, "r²SCAN against HSE06": {"on_each_member's_sign": {"agree": 10, "disagree": 0}, "on_each_pair's_order": {"agree": 42, "disagree": 1, "too_close_to_tell": 2}, "mean_difference": 0.317, "mean_absolute_difference_as_percent_of_the_mean_size": 9.8, "mean_absolute_difference_in_changes_between_members_as_percent_of_their_mean_size": 8.7}}}]}